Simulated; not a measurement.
{"formula": "Ba2CdPaS5", "space_group": "Cmc2_1", "property": "relaxed structure and formation energy", "method": {"name": "r²SCAN+rVV10", "program": "dft", "known_error": "On compounds of Pa to Cm in our tests, with or without rVV10, it missed over 50 measured formation enthalpies by 0.07 to 0.08 eV per atom and 147 volumes by 2.2% on average. Its competing phases and elements may have used any of our builds. Put on one zero, their energies agreed within 0.13 meV per atom in nine of ten, but about one magnetic run in fifty ended in another state."}, "notes": ["A learned potential took the relaxation's first steps, and DFT finished it. No distortion of lower symmetry was looked for, except any that an order of spins or orbitals brings, so the crystal may be unstable against one.", "The values with spin–orbit coupling rest on a further run, with no atom moved and the spins started along c. All the others leave it out. With Pa to Cm we haven't tested the coupling's effect on the formation energy against measurement, and it can differ much between functionals and between programs.", "The hull is built from a list of measured and predicted phases of these elements, in the same method. Most of those were relaxed by a learned potential and then loosely by DFT, which in a few left the potential's cell as it was.", "In our tests the cohesive energies of Th to Cm missed by up to 1 eV per atom.", "A label such as Ba1 counts that element's sites, in the structure's order.", "The formation energy is relative to bcc Ba, hcp Cd, tetragonal Pa and orthorhombic S₈.", "Our list of phases has no other structure of this formula, so none was compared.", "Few compounds of Pa have been made, so a missing competing phase is likelier than usual.", "A partly filled 5f shell has several states in r²SCAN, and a calculation can end in one that is up to 0.1 eV per atom above the lowest, with another gap and another ranking of the magnetic orders.", "The moments on protactinium are the spins alone, without the orbital moment, which opposes the spin and is usually as large or larger. The real moments on protactinium, and their order, may be quite different, or they may vanish.", "Protactinium has no stable isotope, so this crystal is radioactive.", "Its gap is called direct or indirect in the zone of the magnetic cell, which is twice as large as the crystal's primitive cell and folds its bands. r²SCAN puts the filled 5f levels of protactinium too high and the empty ones too low, so the real gap may be much wider than r²SCAN's.", "With spin–orbit coupling a gap in r²SCAN+rVV10 is usually too narrow, so it needn't be nearer the real one than the gap without.", "r²SCAN+rVV10 can choose the wrong magnetic order, or give one to a crystal that really has none."], "caution": "Some of these results are doubtful; see the notes after them.", "values": {"formation_energy_eV_per_atom": -1.949, "energy_above_hull_meV_per_atom": 17, "cohesive_energy_eV_per_atom": 5.06, "band_gap_eV": 0.45, "gap_is_direct": false, "least_direct_gap_eV": 0.46, "density_g_per_cm3": 5.35, "volume_Å3_per_atom": 26.84, "magnetic_order": "antiferromagnetic", "kind_of_order_is_decided_in_this_method": true, "net_moment_μB_per_formula_unit": 0.0, "formation_energy_with_spin_orbit_eV_per_atom": -1.947, "band_gap_with_spin_orbit_eV": 0.3, "dimensions_of_bonding": 3, "is_polar": true, "nearest_neighbours_Å": {"Cd–S": 2.45, "Pa–S": 2.68, "Ba–S": 3.08}, "neighbours": {"Ba1": "8 S at 3.11 to 3.52 Å", "Ba2": "8 S at 3.08 to 3.49 Å", "Cd": "5 S (3 at 2.45 to 2.51 and 2 at 3.01 to 3.17 Å) [distorted CdS₅ trigonal bipyramid]", "Pa": "6 S (1 at 2.68, 3 at 2.77 and 2 at 2.78 Å) [PaS₆ octahedron, angles 81 to 99°]", "S1": "2 Cd at 2.51 Å (114° apart), 1 Pa at 2.77 Å and 2 Ba at 3.37 and 3.49 Å", "S2": "2 Pa at 2.77 Å (99° apart) and 3 Ba (1 at 3.20 and 2 at 3.31 Å)", "S3": "2 Pa at 2.78 Å, 1 Cd at 3.01 Å and 3 Ba (1 at 3.31 and 2 at 3.52 Å)", "S4": "1 Pa at 2.68 Å, 1 Cd at 3.17 Å and 4 Ba (2 at 3.24 and 2 at 3.26 Å)", "S5": "1 Cd at 2.45 Å and 4 Ba (2 at 3.08 and 2 at 3.11 Å)"}, "shortest_distances_of_other_pairs_Å": {"Cd–Pa": 3.82}, "lowest_mixture_of_other_formulas": [{"formula": "Ba5Pa3S12", "space_group": "P-62m", "share_of_atoms": 0.741, "formation_energy_eV_per_atom": -2.245, "structure_is_by_analogy": true}, {"formula": "CdS", "space_group": "P6_3mc", "share_of_atoms": 0.111, "formation_energy_eV_per_atom": -0.786, "structure_is_from": "the Materials Project"}, {"formula": "Ba2CdS3", "space_group": "Pnma", "share_of_atoms": 0.111, "formation_energy_eV_per_atom": -1.934, "structure_is_from": "the Materials Project"}, {"formula": "Cd", "share_of_atoms": 0.037}], "energy_above_that_mixture_meV_per_atom": 17}, "structure": {"cell": {"a": 4.208, "b": 17.795, "c": 12.902}, "sites": [["Ba", "4a", 0, 0.1082, 0], ["Ba", "4a", 0, 0.1277, 0.3781], ["Cd", "4a", 0, 0.4661, 0.2321], ["Pa", "4a", 0, 0.2085, 0.6751], ["S", "4a", 0, 0.0562, 0.6302], ["S", "4a", 0, 0.2861, 0.0361], ["S", "4a", 0, 0.3077, 0.3145], ["S", "4a", 0, 0.3589, 0.6856], ["S", "4a", 0, 0.4959, 0.9142]], "relaxed_in": "r²SCAN+rVV10", "before_relaxation": {"source": "a calculated one from the Alexandria database", "space_group": "Cmc2_1", "cell": {"a": 4.205, "b": 18.173, "c": 13.062}, "sites": [["Ba", "4a", 0, 0.1091, 0], ["Ba", "4a", 0, 0.1278, 0.3747], ["Cd", "4a", 0, 0.4532, 0.2369], ["Pa", "4a", 0, 0.2082, 0.6704], ["S", "4a", 0, 0.0591, 0.6286], ["S", "4a", 0, 0.286, 0.0334], ["S", "4a", 0, 0.3064, 0.3096], ["S", "4a", 0, 0.3542, 0.6829], ["S", "4a", 0, 0.4965, 0.9118]]}}, "notes_on_the_results": {"notes": ["Through its 8 S, Ba1 shares faces with 3 Ba, edges with 3 Ba, 4 Cd and 3 Pa, and corners with 4 Ba and 3 Pa. Through its 8 S, Ba2 shares faces with 3 Ba and 1 Pa, edges with 3 Ba, 2 Cd and 2 Pa, and corners with 4 Ba, 3 Cd and 2 Pa. Through its 5 S, Cd shares edges with 6 Ba and 2 Pa, and corners with 3 Ba, 2 Cd (Cd–S–Cd 114°) and 1 Pa. Through its 6 S, Pa shares a face with 1 Ba, edges with 5 Ba, 2 Cd and 2 Pa, and corners with 5 Ba and 1 Cd.", "Spin–orbit coupling changes the gap by at most a third, and on average narrows the direct gaps by under a third of the least one, so the bands are taken not to be inverted by it. Its band edges weren't searched for again with spin–orbit coupling, so its gap with that may be too wide."]}, "run_times": {"relaxation_and_ground_state": ["The learned potential PET-MAD, first guess at the structure, which DFT may not use (18 atoms): 10 s on 4 vCPUs (AMD EPYC).", "r²SCAN+rVV10 single point (18 atoms, 20 k-points, spin-polarised): 59 s on 4 vCPUs (Intel Xeon).", "r²SCAN+rVV10 single point, 5 runs: from 15 s (18 atoms, 120 k-points, light settings) to 2.2 min (36 atoms, 48 k-points, spin-polarised) on 16 vCPUs, summing to 4.9 min.", "r²SCAN+rVV10 relaxation (18 atoms, 80 k-points, spin-polarised, 8 steps): 4.3 min on 16 vCPUs (AMD EPYC).", "r²SCAN+rVV10 single point, 7 runs (spin-polarised): from 78 s (36 atoms, 80 k-points, light settings) to 3.6 min (18 atoms, 180 k-points) on 16 vCPUs, summing to 16 min.", "r²SCAN+rVV10 relaxation (36 atoms, 24 k-points, spin-polarised, 7 steps): 1.9 min on 16 vCPUs (Intel Xeon).", "r²SCAN+rVV10 single point with band energies, 3 runs (36 atoms, spin-polarised): from 52 s (12 k-points, bands at 13 k-points) to 3.6 min (48 k-points, bands at 79 k-points) on 16 vCPUs (Intel Xeon), summing to 7.2 min.", "r²SCAN+rVV10+SOC single point with band energies (36 atoms, 12 k-points, bands at 13 k-points): 2.5 min on 16 vCPUs (Intel Xeon).", "Together these used 9.8 vCPU-hours."]}}